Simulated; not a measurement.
{"material": "amorphous La₃₅Al₃₃Hf₃₂ oxide", "nominal_atomic_percent": {"Al": 12.41, "Hf": 12.03, "La": 13.16, "O": 62.41}, "how_its_cells_were_made": "The learned potential PET-MAD-S 1.6 cooled 6 melts of about 102 atoms (starting temperature 4000 to 4500 K) at 88 to 99 K/ps, with its pressure corrected to DFT's, to 45% of their starting temperature, and then to 300 K in a few ps. VASP, in r²SCAN+rVV10 without spin, then relaxed each glass's atoms and volume at 0 K. Springs kept the hot anions from pairing. So fast a quench leaves more disorder than a real glass has, and the composition may really crystallise or unmix.", "cell": "Number 2 of 6. One cell's values scatter about the glass's.", "atoms_in_the_cell": {"Al": 12, "Hf": 12, "La": 14, "O": 63}, "structure": {"method": "A learned potential's quench, last relaxed in r²SCAN+rVV10 by our DFT code.", "cubic_cell_side_angstrom": 11.18, "positions_angstrom": {"Al": [[7.89, 9.05, 3.59], [4.01, 5.04, 2.03], [4.23, 8.3, 7.65], [6.31, 8.42, 0.96], [9.14, 4.33, 7.19], [1.56, 7.89, 3.33], [7.9, 3.44, 10.07], [8.24, 6.47, 1.57], [5.38, 2.21, 1.54], [2.92, 0.83, 11.1], [9.81, 2.6, 4.96], [3.62, 5.09, 7.49]], "Hf": [[11.0, 2.0, 11.0], [4.92, 7.88, 4.29], [6.27, 9.95, 9.6], [4.77, 2.19, 9.26], [3.8, 10.36, 2.44], [9.27, 6.25, 9.47], [2.78, 10.26, 5.41], [3.96, 2.02, 5.82], [9.98, 9.44, 9.33], [8.37, 0.33, 1.04], [2.67, 4.93, 4.68], [1.48, 10.84, 8.3]], "La": [[5.53, 5.77, 10.16], [1.04, 7.29, 7.7], [0.98, 3.29, 7.99], [6.44, 4.58, 4.65], [8.48, 1.05, 7.98], [10.02, 6.2, 4.23], [8.91, 3.46, 2.09], [1.08, 2.13, 3.03], [10.51, 8.82, 1.4], [2.82, 8.2, 10.76], [7.6, 7.91, 6.82], [6.71, 0.7, 4.34], [1.05, 5.31, 0.62], [10.35, 10.31, 5.34]], "O": [[7.5, 6.46, 8.75], [5.2, 2.1, 7.32], [10.04, 6.41, 1.78], [8.59, 4.87, 10.91], [8.12, 3.51, 8.34], [6.08, 6.81, 5.45], [6.14, 3.47, 10.15], [5.05, 8.69, 2.21], [5.25, 8.4, 10.59], [1.36, 6.46, 4.34], [3.09, 0.79, 9.35], [0.79, 9.5, 9.75], [1.99, 5.31, 6.78], [7.13, 1.83, 1.58], [4.27, 1.93, 0.17], [1.49, 1.33, 0.72], [3.62, 5.86, 0.52], [2.31, 0.02, 3.63], [0.08, 8.77, 3.62], [4.29, 4.55, 5.96], [9.54, 7.82, 10.65], [2.47, 4.34, 2.66], [6.22, 0.71, 9.37], [1.21, 9.52, 6.5], [7.01, 10.0, 0.38], [3.01, 8.81, 3.73], [8.06, 9.88, 8.8], [9.9, 7.81, 8.03], [10.49, 10.71, 7.8], [11.08, 3.48, 1.33], [2.34, 0.71, 6.69], [1.49, 7.73, 1.57], [3.16, 10.4, 0.61], [8.52, 5.36, 5.94], [6.74, 6.7, 0.66], [8.89, 8.33, 4.85], [4.25, 6.0, 3.57], [7.94, 5.44, 2.98], [8.85, 2.03, 10.58], [8.24, 0.07, 6.02], [3.85, 8.47, 5.95], [4.95, 0.72, 2.45], [8.45, 10.59, 2.9], [2.26, 3.01, 5.09], [7.97, 8.16, 2.11], [5.31, 3.9, 2.0], [3.55, 3.83, 8.7], [0.48, 3.7, 10.1], [5.27, 2.54, 4.48], [4.11, 6.62, 8.22], [10.01, 2.86, 6.68], [10.56, 3.89, 4.0], [1.23, 6.67, 9.83], [10.76, 1.2, 4.56], [6.37, 9.3, 4.39], [2.95, 9.15, 8.47], [4.5, 0.09, 5.31], [9.75, 10.58, 11.02], [10.39, 5.19, 8.09], [8.15, 2.68, 4.38], [10.01, 1.28, 1.68], [0.46, 1.28, 9.17], [5.77, 9.0, 7.89]]}}, "density": {"method": "The volume that VASP's r²SCAN+rVV10 gave after the learned potential's quench.", "known_error": "It was 4% from the measured density (root mean square) in 45 oxide glasses and dense films.", "g_per_cm3": 6.44}, "thermal_conductivity": {"method": "Calculated by the harmonic theory of Allen and Feldman, in r²SCAN+rVV10 without spin, by our plane-wave PAW DFT code. That relaxed the cell's atoms again at its volume, to 0.003 eV/Å, and found its force constants by perturbation theory, at 500 eV and Γ. They were interpolated to 4×4×4 wavevectors, with the long-ranged forces of the Born charges. A mode's diffusivity sums its couplings to the others by the heat flux, and we gave that sum's delta function a Gaussian's standard deviation of 1.1 meV, which is four spacings of the lower half of the modes. The modes have Bose–Einstein statistics, and the structure is frozen at every temperature. Anharmonicity, the long free paths of sound waves, any electrons' heat and a film's interfaces are left out.", "known_error": "It usually reads low, and it failed its check on films. For about 55 bulk oxide glasses at room temperature, it gave a median 0.8 of the measured value, and 0.65 to 1.1 for eight in ten. About a quarter of those were measured as diffusivities, which we multiplied by our own heat capacities. For 19 oxide and nitride films the median was 0.8 too, but that range was 0.5 to 1.6, and it predicted the changes between one laboratory's films no better than assuming none. In–Zn and In–Ga–Zn oxides read 0.45 to 0.75, and no oxide of Hf or Zr could be checked. Other temperatures are nearly unchecked, and the cold values can be much lower still, as Si₃N₄'s was at 100 K.", "at_300_k_w_per_m_k": 0.74, "along_x_y_and_z_at_300_k_w_per_m_k": [0.661, 0.805, 0.754], "by_temperature_w_per_m_k": {"100 K": 0.38, "150 K": 0.517, "200 K": 0.617, "250 K": 0.689, "300 K": 0.74, "400 K": 0.804, "500 K": 0.84, "600 K": 0.861}}, "dielectric_response": {"method": "Perturbation theory in r²SCAN+rVV10 by our DFT code, on a shifted 2×2×2 mesh, with the ions' part from the harmonic modes at Γ. One soft mode can dominate that part in a cell.", "known_error": "These weren't themselves checked against measurements. In 356 oxide cells both constants were a median 2% above those of a method in VASP, whose static constant erred by about 25% against measured oxides. That one was 1.6 to 1.8 times too high for five of nine films with much La or Zr, and only 0.4 to 0.6 of the four highest measured constants, those of Nb₂O₅, SrTa₂O₆, LaLuO₃ and a bismuth borate.", "electronic_dielectric_constant": 3.81, "static_dielectric_constant": 18.8, "mean_born_charges_e": {"Al": 2.75, "Hf": 4.63, "La": 4.12, "O": -2.32}}, "run_times": ["r²SCAN+rVV10 relaxation, perturbation theory with a field and Allen–Feldman sums in our DFT code (101 atoms): 750 s on 16 vCPUs (AMD EPYC)."]}